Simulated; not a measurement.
{"formula": "C15H19NO3", "space_group": "P2_1", "property": "orbital make-up of the electronic states", "method": {"name": "r²SCAN+rVV10, with Löwdin's projections of the states", "program": "our DFT code", "known_error": "In our tests on 61 crystals, our DFT code and VASP agreed within 0.05 eV on a centre and 1 point on a share nine times in ten, but another choice of orbitals often changes a share by 10 to 60% of itself, and typically moves a centre by 0.1 eV, or by 0.3 for an early metal's d and 0.7 for a metal's p."}, "notes": ["Our DFT code projects the states on free atoms' orbitals, made orthogonal by Löwdin's method, and our own script averages over energy, so counts and shares are approximate.", "A shell's centre is the mean energy of the middle 80% of its filled states, over all its element's atoms, and its marks are the means around their 10% and 90% points. Its count includes its share of the bonds, so a formally empty shell has one too.", "What a shell has below the lowest energy that is counted, as in the 2s bands of N, O and F, is left out, so its count can be short.", "Energies are from the valence-band top, and states are counted down to −12 eV. A shell may have gaps between its marks, so its centre is a mean and needn't be a level. Weight in a distant band can pull a mark far out, and the centre too.", "The shares of the highest filled and the lowest empty state are means over any states that are degenerate with them. Those within 0.3 eV can differ, since a flatter band nearby can outweigh that state.", "The rest of the states lies in shells that aren't named, such as most elements' outer s, or in no orbital, as between the atoms.", "The remaining notes are on the crystal's structure and ground state.", "In a crystal of molecules, the gap in r²SCAN+rVV10 was typically 35 to 45% narrower than by G₀W₀ in our tests."], "structure": {"cell": {"a": 7.505, "b": 9.201, "c": 9.501, "beta": 106.95}, "sites": [["C", "2a", 0.0242, 0, 0.1319], ["C", "2a", 0.012, 0.3717, 0.653], ["C", "2a", 0.0582, 0.5286, 0.0322], ["C", "2a", 0.1456, 0.2871, 0.5918], ["C", "2a", 0.1683, 0.7854, 0.3726], ["C", "2a", 0.1911, 0.3359, 0.4677], ["C", "2a", 0.2226, 0.1568, 0.6574], ["C", "2a", 0.2546, 0.7458, 0.8722], ["C", "2a", 0.2596, 0.5765, 0.0706], ["C", "2a", 0.2846, 0.4685, 0.841], ["C", "2a", 0.292, 0.6218, 0.7814], ["C", "2a", 0.3143, 0.2577, 0.4116], ["C", "2a", 0.3457, 0.0788, 0.6021], ["C", "2a", 0.3713, 0.4703, 0.0067], ["C", "2a", 0.3931, 0.1296, 0.4798], ["H", "2a", 0.0235, 0.1118, 0.9324], ["H", "2a", 0.022, 0.9739, 0.4096], ["H", "2a", 0.051, 0.1032, 0.1939], ["H", "2a", 0.0492, 0.4305, 0.0945], ["H", "2a", 0.14, 0.68, 0.3181], ["H", "2a", 0.1587, 0.9474, 0.1486], ["H", "2a", 0.1279, 0.4352, 0.4139], ["H", "2a", 0.1871, 0.1153, 0.7525], ["H", "2a", 0.2282, 0.7676, 0.4904], ["H", "2a", 0.199, 0.6348, 0.67], ["H", "2a", 0.2735, 0.8414, 0.3345], ["H", "2a", 0.251, 0.2872, -0.0012], ["H", "2a", 0.3213, 0.5872, 0.1891], ["H", "2a", 0.347, 0.2964, 0.314], ["H", "2a", 0.3658, 0.3957, 0.7931], ["H", "2a", 0.4012, 0.9769, 0.654], ["H", "2a", 0.4333, 0.6434, 0.776], ["H", "2a", 0.4897, 0.068, 0.4375], ["H", "2a", 0.5177, 0.5028, 0.0354], ["O", "2a", 0.2218, 0.8675, 0.8233], ["O", "2a", 0.2683, 0.7232, 0.015], ["O", "2a", 0.3633, 0.3292, 0.0653], ["N", "2a", 0.0966, 0.4048, 0.8113]], "relaxed_in": "r²SCAN+rVV10", "starting_structure": "a measured one from the Crystallography Open Database"}, "values": {"filled_shells": {"C 2p": {"electrons_per_atom": 2.8, "centre_eV": -4.88, "lower_mark_eV": -9.1, "upper_mark_eV": -1.4}, "H 1s": {"electrons_per_atom": 0.7, "centre_eV": -5.27, "lower_mark_eV": -9.8, "upper_mark_eV": -2.4}, "O 2p": {"electrons_per_atom": 4.6, "centre_eV": -3.93, "lower_mark_eV": -8.5, "upper_mark_eV": -1.0}, "N 2p": {"electrons_per_atom": 3.6, "centre_eV": -3.75, "lower_mark_eV": -9.5, "upper_mark_eV": 0.0}}, "shares_within_0.3_eV_of_the_valence_band_top_percent": {"N 2p": 55, "C 2p": 17, "H 1s": 14, "O 2p": 7, "the rest": 7}, "shares_within_0.3_eV_of_the_conduction_band_bottom_percent": {"C 2p": 86, "H 1s": 3, "O 2p": 1, "N 2p": 1, "the rest": 9}, "shares_of_the_highest_filled_state_percent": {"N 2p": 54, "C 2p": 21, "H 1s": 13, "O 2p": 5, "the rest": 7}, "shares_of_the_lowest_empty_state_percent": {"C 2p": 85, "O 2p": 3, "H 1s": 3, "N 2p": 1, "the rest": 8}}, "ground_state": {"method": "r²SCAN+rVV10", "program": "our DFT code", "energy_above_hull_meV_per_atom": 164, "magnetic_order": "none"}, "notes_on_the_results": {"notes": ["The remaining notes are on the crystal's structure and ground state.", "Its volume ends 5% smaller than in the measured structure from which it began. The calculation leaves out thermal and zero-point expansion."]}, "run_times": {"this_property": ["Our DFT code, r²SCAN+rVV10 single point with density of states (76 atoms, 36 k-points, 288-point k-mesh for the density of states): 6.1 min on 16 vCPUs (Intel Xeon)."]}}